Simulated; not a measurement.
{"formula": "Sc4NbN5", "space_group": "Immm", "property": "band gap", "method": {"name": "HSE06, without phonons or spin–orbit coupling", "program": "dft", "known_error": "In our tests HSE06 closed several narrow gaps, of up to 0.3 eV, and an optical one of 0.75 eV. A zero can also be false where the real crystal has a lower symmetry."}, "notes": ["The calculation keeps the crystal's symmetry, so it could miss a gap that needs orbitals or charges to order, or atoms to pair."], "structure": {"cell": {"a": 3.152, "b": 4.45, "c": 15.842}, "sites": [["Sc", "4i", 0, 0, 0.1994], ["Sc", "4i", 0, 0, 0.3995], ["Nb", "2a", 0, 0, 0], ["N", "2d", 0.5, 0, 0.5], ["N", "4j", 0.5, 0, 0.0985], ["N", "4j", 0.5, 0, 0.3003]], "relaxed_in": "r²SCAN", "starting_structure": "a calculated one from the Alexandria database"}, "values": {"band_gap_eV": 0.0}, "ground_state": {"method": "r²SCAN", "program": "dft", "energy_above_hull_meV_per_atom": 36, "band_gap_eV": 0.0, "magnetic_order": "none"}, "run_times": {"this_property": ["HSE06 single point with band energies (10 atoms, 120 k-points, bands at 6 k-points): 19 s on 16 vCPUs (AMD EPYC).", "HSE06 single point (10 atoms, 120 k-points): 13 s on 16 vCPUs (AMD EPYC).", "Together these used 8.5 vCPU-minutes."]}}